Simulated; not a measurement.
{"formula": "WOF4", "space_group": "I4", "property": "band gap", "method": {"name": "HSE06, without phonons or spin–orbit coupling, but for the values that name the coupling", "program": "dft"}, "notes": ["HSE06's band edges were sought on its k-mesh, at points where the ground state's bands lie at or near their edges, and where its own levels pointed to a narrower gap. So a place that symmetry doesn't fix is usually taken from those bands, and is only rough.", "The change that spin–orbit coupling makes to the gap is from HSE06 made self-consistent with it.", "Coordinates of k are in the reciprocal axes of the conventional cell."], "values": {"band_gap_eV": 6.31, "gap_type": "indirect", "valence_top_at": "near k = (0, 0, 0.54)", "conduction_bottom_at": "zone-boundary point k = (1, 0, 0)", "least_direct_gap_eV": 6.44, "least_direct_gap_at": "near k = (0.01, 0, 0.59)", "band_gap_with_spin_orbit_eV": 6.17, "least_direct_gap_with_spin_orbit_eV": 6.37}, "structure": {"cell": {"a": 6.317, "c": 3.955}, "sites": [["W", "2a", 0, 0, 0], ["O", "2a", 0, 0, 0.4346], ["F", "8c", 0.0857, 0.2746, 0.9186]], "relaxed_in": "r²SCAN+rVV10", "starting_structure": "a calculated one from the Materials Project"}, "ground_state": {"method": "r²SCAN+rVV10", "program": "dft", "energy_above_hull_meV_per_atom": 0, "band_gap_eV": 5.0, "band_gap_with_spin_orbit_eV": 4.87, "magnetic_order": "none"}, "notes_on_the_results": {"on_the_method": {"known_error": "In our tests on 35 oxides of early transition metals to which it gave over 4 eV, HSE06's gap was always wider than the measured one, mostly an edge of absorption, by 1.0 eV on average."}}, "run_times": {"this_property": ["HSE06 single point with band energies, 2 runs (6 atoms): 8 s (45 k-points, bands at 4 k-points) and 12 s (81 k-points, bands at 8 k-points) on 16 vCPUs (AMD EPYC).", "HSE06+SOC single point with band energies (6 atoms, 45 k-points, bands at 4 k-points): 38 s on 16 vCPUs (AMD EPYC).", "Together these used 15 vCPU-minutes."]}}